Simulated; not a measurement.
{"formula": "DyAs", "space_group": "Fm-3m", "property": "relaxed structure and ground state", "method": {"name": "r²SCAN+D4", "program": "our DFT code", "in_general": "The crystal is relaxed with density functional theory in our DFT code, a plane-wave PAW code, using r²SCAN+D4, with spin. That is r²SCAN, a meta-GGA functional, with the D4 correction for dispersion forces. DFT starts from a learned potential's guess (PET-MAD or PET-OMat) where that lies near the starting structure, and from the starting structure too where the guess goes far. A few collinear magnetic orders are tried wherever a moment survives, and the relaxation keeps the starting symmetry unless such an order lowers it. All this is at 0 K, for perfectly ordered crystals, without zero-point energy, spin–orbit coupling or a Hubbard U. D4 adds an attraction between pairs of atoms, whose strength goes by their elements, their numbers of neighbours and their estimated charges, and a term for triples. For many elements the pairs' strength can change abruptly with the number of neighbours, which put steps of up to 40 meV per atom in the energies of their measured crystals as we scaled the cells. Such steps turned up with Be, Na, Mg, K, Ca, Cr, Mn, Fe, Co, Ni, Rb, Sr, Tc, Ru, Pd, In, Sn, Cs, Ba, Eu, Re, Os, Tl and Pb, though seldom with some of them. Smaller ones, of up to about 7 meV per atom, also turned up with some of the other elements, most often Mo and W.", "caveats": ["Holding 4f in the core leaves false steps in formation energy. Beyond La's own error against measurement, our sesquioxides in plain r²SCAN are bound too weakly by 0.4 eV for each Pr, 0.25 for Nd and 0.1 for Sm, and too strongly by up to 0.1 for Tb to Er and 0.2 for Tm.", "The steps are smaller in alloys. The energy above competing phases mostly cancels these steps. A frozen 4f shell overstates the lanthanides' contraction. In our r²SCAN tests against measured cells, insulators' volumes were typically 2% too large with Pr or Nd and 1 to 2% too small with Dy to Tm, against 0.5% too large with Y, La or Lu.", "Our PAW files hold the 4f electrons of Dy in the core, as those of a trivalent ion, so its 4f moments and levels are left out unless a method treats that shell by name."]}, "notes": ["Dy is calculated as trivalent, with its 4f electrons held in the core, so their moment and levels are left out. Its PAW file is pslibrary's, regenerated by Quantum ESPRESSO 7.5's atomic code with an added f projector that was set by agreement with VASP.", "Holding 4f in the core leaves false steps in formation energy. Beyond La's own error against measurement, our sesquioxides in plain r²SCAN are bound too weakly by 0.4 eV for each Pr, 0.25 for Nd and 0.1 for Sm, and too strongly by up to 0.1 for Tb to Er and 0.2 for Tm. Gd's and Lu's, with 4f in the valence, are 0.15 and 0.2 too weak on that scale. The steps are smaller in alloys. The energy above competing phases mostly cancels these steps. A frozen 4f shell overstates the lanthanides' contraction. In our r²SCAN tests against measured cells, insulators' volumes were typically 2% too large with Pr or Nd and 1 to 2% too small with Dy to Tm, against 0.5% too large with Y, La or Lu."], "values": {"volume_Å3_per_atom": 24.2, "density_g_per_cm3": 8.15, "formation_energy_eV_per_atom": -1.825, "band_gap_eV": 0.0, "magnetic_order_without_4f_moments": "none"}, "structure": {"cell": {"a": 5.785}, "sites": [["Dy", "4a", 0, 0, 0], ["As", "4b", 0.5, 0.5, 0.5]], "relaxed_in": "r²SCAN+D4", "starting_structure": "a measured one from the Crystallography Open Database", "before_relaxation": {"space_group": "Fm-3m", "cell": {"a": 5.78}, "sites": [["Dy", "4a", 0, 0, 0], ["As", "4b", 0.5, 0.5, 0.5]]}}, "measured": ["Measured at an unlisted temperature: a = 5.780 Å (Wyckoff, Crystal Structures, volume 1, 1963; COD 9008623). The relaxed volume is 0.3% larger."], "notes_on_the_results": {"notes": ["Relaxed DyAs: space group Fm-3m, 2 atoms in the primitive cell, 24.20 Å³ per atom, 8.15 g/cm³", "Neighbours: Dy has 6 As at 2.89 Å [DyAs₆ octahedron]. As has 6 Dy at 2.89 Å.", "Formation energy: −1.825 eV per atom, from hcp Dy (space group P6_3/mmc, with weak ferromagnetic 5d moments in r²SCAN+D4) and grey As (space group R-3m).", "Magnetism: no moments. No lower state came from starting with parallel spins. Dy's 4f moment is left out, since its 4f electrons are held in the core.", "Band gap (r²SCAN+D4): none, so it is a metal. Its electrons could fill whole bands, but these overlap the next by at least 0.76 eV. The density of states at the Fermi level, averaged over about 0.1 eV, is 0.08 per eV per atom."]}, "run_times": {"this_calculation": ["Our DFT code, r²SCAN+D4 single point, 4 runs (2 atoms): from 2 s (10×10×10 k-mesh, light settings) to 8 s (10×10×10 k-mesh, spin-polarised, light settings) on 4 vCPUs (Intel Xeon), summing to 18 s.", "Our DFT code, r²SCAN+D4 relaxation, 2 runs (2 atoms, 4 steps): 15 s (16×16×16 k-mesh) and 17 s (12×12×12 k-mesh) on 4 vCPUs (Intel Xeon).", "Our DFT code, r²SCAN+D4 single point with band energies (2 atoms, 1,024 k-points, bands at 145 k-points): 4 s on 4 vCPUs (Intel Xeon).", "Together these used 3.6 vCPU-minutes."]}}